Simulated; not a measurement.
{"formula": "CuScO2", "space_group": "R-3m", "property": "vacancy", "of": {"defect": "O vacancy", "charge": 0}, "method": {"name": "r²SCAN supercell, relaxed in a fixed cell", "program": "dft", "known_error": "In 25 pure metals the vacancy's energy was 0.3 eV from the measured one on average and up to 1.1 eV off, and O's in twelve oxides 0.8 eV and up to 1.9; no alloy or metallic compound was checked, and of magnetic compounds only two oxides, whose O vacancies were 0.3 and 0.9 eV too high."}, "notes": ["It is in a supercell of 100 atoms that repeats every 10.9 Å.", "In the compound the chemical potential of O is at most its element's, and wherever it is lower, the vacancy costs less by as much.", "Only the neutral defect was calculated, though in a crystal with a gap a charged one may cost less.", "The remaining notes are on the crystal's structure and ground state.", "r²SCAN binds monovalent Cu in oxides too weakly against divalent Cu and the metal, by about 0.1 eV for each Cu atom in our test against measurement. So it makes Cu₂O unstable against CuO and Cu, though the real one is stable.", "r²SCAN puts Cu's and Ag's filled d levels too high, so such a compound's gap is typically 0.8 to 1.5 eV too narrow, and can close."], "values": {"formation_energy_with_its_atom_put_in_its_element_eV": 5.67, "the_same_with_no_atom_moved_eV": 6.17, "element_as": "O₂ molecules", "change_of_net_moment_muB": 0.0}, "structure": {"cell": {"a": 3.216, "c": 17.031}, "sites": [["Cu", "3a", 0, 0, 0], ["Sc", "3b", 0, 0, 0.5], ["O", "6c", 0, 0, 0.107]], "relaxed_in": "r²SCAN", "starting_structure": "a measured one from the Crystallography Open Database"}, "ground_state": {"method": "r²SCAN", "program": "dft", "energy_above_hull_meV_per_atom": 12, "magnetic_order": "none"}, "notes_on_the_results": {"notes": ["Relaxing moves the nearest atoms: 1 Cu by 0.34 Å inwards; 3 Sc by 0.02 Å outwards on average.", "The crystal's gap in r²SCAN is 2.47 eV, and the vacancy leaves 2.0 electrons in it, about 0.4 eV above the valence band.", "A learned potential (PET-OMat) gave DFT its first guess, and found no other low minimum by pushing the atoms around this vacancy. From the undistorted crystal, DFT reached the same energy."]}, "run_times": {"this_property": ["The learned potential PET-OMat, relaxations of a supercell with a vacancy (99 atoms, 1 defect position): 55 s on 16 vCPUs (AMD EPYC).", "r²SCAN relaxation in a fixed cell, 3 runs (2×2×2 k-mesh): from 27 s (100 atoms, 4 steps) to 38 s (99 atoms, 6 steps) on 16 vCPUs (AMD EPYC), summing to 96 s.", "r²SCAN single point, 6 runs (99 atoms): from 20 s (2×2×2 k-mesh) to 50 s (3×3×3 k-mesh) on 16 vCPUs (AMD EPYC), summing to 3.9 min.", "r²SCAN single point, 2 runs (4 atoms): 4 s (200 k-points) and 5 s (675 k-points) on 4 vCPUs (AMD EPYC).", "Together these used 1.7 vCPU-hours.", "Its runs, timed or not, include those on the perfect crystal, but not any shared ones behind its element's energy."]}}